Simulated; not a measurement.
{"formula": "Sr2NCl3", "space_group": "C2/m", "property": "spin–orbit splittings at the band edges", "method": {"name": "r²SCAN with spin–orbit coupling", "program": "dft", "known_error": "In our tests on 11 semiconductors with no atom heavier than tellurium, r²SCAN's split-off energies were typically 5% under the measured ones (in Carrier and Wei, arXiv:cond-mat/0403409), while its gaps are usually too narrow, and its spin splittings have had only one test against measurement (Sakano et al., arXiv:1205.3005)."}, "notes": ["The bands, and so the gap, were made self-consistent with spin–orbit coupling, with no atom moved.", "The crystal has an inversion, which with time reversal keeps every level twofold, so no band's spins are split.", "Coordinates of k are in the reciprocal axes of the conventional cell."], "caution": "The crystal's structure or ground state is in some doubt; see the notes after the results.", "values": {"r²SCAN_gap_without_the_coupling_eV": 0.94, "r²SCAN_gap_with_the_coupling_eV": 0.94, "valence_top_at": "near k = (0.04, 0.37, −0.5)", "conduction_bottom_at": "near k = (0.96, 0.38, −0.5)", "valence_spin_splitting_meV": 0, "valence_spin_splitting_coefficient_α_eV_Å": 0, "conduction_spin_splitting_meV": 0, "conduction_spin_splitting_coefficient_α_eV_Å": 0}, "structure": {"cell": {"a": 16.644, "b": 4.356, "c": 8.078, "beta": 102.96}, "sites": [["Sr", "4i", 0.06, 0, 0.2553], ["Sr", "4i", 0.1773, 0, 0.7314], ["N", "4i", 0.0352, 0, 0.545], ["Cl", "4i", 0.21, 0, 0.1231], ["Cl", "4i", 0.335, 0, 0.5557], ["Cl", "4i", 0.435, 0, 0.1348]], "relaxed_in": "r²SCAN+rVV10", "starting_structure": "a calculated one from the Alexandria database"}, "ground_state": {"method": "r²SCAN+rVV10", "program": "dft", "energy_above_hull_meV_per_atom": 85, "magnetic_order": "none"}, "notes_on_the_results": {"notes": ["Without the coupling, neither edge is a threefold level that lies clear of the other bands, so no split-off energy is given.", "The remaining notes are on the crystal's structure and ground state.", "The crystal's relaxation moved far from the starting structure.", "The crystal's relaxation began in space group P-1 with 12 atoms in the primitive cell, and ended within 0.03 Å of the higher symmetry of space group C2/m.", "At its size, the gap in r²SCAN+rVV10 is typically 20 to 40% too narrow, by our tests, and can be under half the real one."]}, "run_times": {"this_property": ["r²SCAN single point (12 atoms, 48 k-points): 16 s on 4 vCPUs (Intel Xeon).", "r²SCAN single point (12 atoms, 144 k-points): 11 s on 16 vCPUs (Intel Xeon).", "r²SCAN single point with band energies, 3 runs (12 atoms, 84 k-points): from 7 s (bands at 45 k-points) to 23 s (bands at 236 k-points) on 16 vCPUs, summing to 37 s.", "r²SCAN+SOC single point with band energies (12 atoms, 60 k-points, with a search for the band edges over many further k-points): 13 s on 16 vCPUs (AMD EPYC).", "Together these used 17 vCPU-minutes."]}}